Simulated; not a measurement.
{"material": "amorphous SiO₂/largely crystalline HfO₂ with an oxide layer of 50% Al and 50% Lu", "family": "dipole layers between amorphous silica and largely crystalline hafnia", "design": {"dopant": "Al", "codopant": "Lu", "share": 50}, "added_cations_1e14_per_cm2": {"Al": 3.63, "Lu": 3.63}, "method": "Learned potentials made this structure. NEP89 quenched the two films, and PET-MAD relaxed them, and then, with every mass set to 25 u, melted the middle of the stack at 5000 K, held it at 3200 K for 4.5 ps, cooled it to 1400 K in 9 ps and then to 100 K, and relaxed it. r²SCAN at 500 eV (PAW, Γ point, dipole correction) then relaxed it for up to 12 steps, towards 0.12 eV/Å. Atoms tagged 0 stayed where the potentials put them, and those tagged 2 moved as one body. The undoped stacks' and crystalline oxides' values were calculated beforehand in the DFT code, with the same PAW files. A threshold shift is the vacuum step of a blank, which is the same stack with a layer of HfO₂, less this stack's.", "check_against_measurements": "This method missed its check: for six elements, differences between mean shifts were 0.32 V off, where 0.25 was allowed and predicting no change gives 0.44. That supports a large change's direction, and not its size. The other quantities are unchecked. Measured with Al alone, in other stacks: +40 mV for each 10¹⁴/cm² (Suarez-Segovia et al., IEEE Electron Device Letters), and +0.12 V for 0.56 nm of its oxide (Zheng et al., IEEE Transactions on Electron Devices, 2022). No measured shift was compared for Lu.", "limits": "There is no silicon channel, gate metal or fixed charge, and the layer was put at the interface by hand. The potentials have no explicit long-range electrostatics. PET-MAD's energies favour large dipoles more than r²SCAN's do, so it probably exaggerates differences between layers. The slab's free faces can set its gap. The melt's height is fixed by an assumed volume for each oxide, which the added thickness mostly repeats.", "note": "This is one small glass. Its step scatters from glass to glass by 0.6 to 1.2 V, depending on the layer, so only the mean of many is a prediction. A state's shares are as the DFT code divides it among the atoms, and another division would give other shares.", "zero_of_the_shifts": "The blank only adds HfO₂ to HfO₂, which should shift nothing, yet its vacuum step lies 0.26 ± 0.05 V from that of the stack with no layer, for an unknown cause. So the zero of these shifts is unsure by about that much, and those from the blank were mostly more negative than the measured ones. This layer's mean shift is negative from the blank and positive from the stack with no layer, so the calculation doesn't show which way it moves a threshold.", "threshold_shift_of_all_cells_V": {"mean": -0.135, "standard_error": 0.084, "cells": 128, "mean_from_the_stack_with_no_layer": 0.13}, "r2SCAN": {"vacuum_step_hafnia_less_silica_eV": -1.463, "slab_gap_eV": 3.703, "highest_filled_state_shares": {"Si": 0.03, "O": 0.94, "Hf": 0.0, "Al": 0.0, "Lu": 0.02}, "lowest_empty_state_shares": {"Si": 0.0, "O": 0.41, "Hf": 0.59, "Al": 0.0, "Lu": 0.0}, "threshold_shift_V": -0.369, "largest_force_left_eV_per_angstrom": 0.118, "dopants": {"Al": {"effective_coordination_number": 4.26, "oxygen_bond_angstrom": 1.807, "share_of_its_oxygens_on_Si": 0.44, "share_of_its_oxygens_on_Hf": 0.61}, "Lu": {"effective_coordination_number": 4.99, "oxygen_bond_angstrom": 2.186, "share_of_its_oxygens_on_Si": 0.67, "share_of_its_oxygens_on_Hf": 0.33}}, "Si_O_Si_bridges": 40, "oxygens_on_one_Si": 17, "O_O_bonds": 0}, "structure_from_the_learned_potentials": {"cell_angstrom": [10.5, 10.5, 29.0], "elements": "Si O O O O Si O Si O O O O O O O O Si O O O O Si Si O Si Si Si Si O O O O O O O O O Si O O O Si Si O O O Si O Si Si Si Si O O Si O O O O O O O Si Si O O Si Si O Si O O Hf O O O Hf O O Hf O Hf Hf Hf O O O Hf Hf Hf O O O O O O O O O O O Hf O Hf Hf O O O Hf Hf O Hf O Hf O O O O O Hf Hf O O O O O Hf O O O O Hf Hf O Hf O O O O O O O Hf Hf Al Lu O O O O Lu O Al O O Al O Al O O Lu Lu O O", "tags": "11111001100110100000000001110111011111111100100110011011011010110000000121211111112121121212121212212222112111111121222221222111221221112222122211111111111111111111", "positions_angstrom": [[0.235, 1.415, 11.545], [7.066, 4.916, 14.185], [7.669, 2.772, 16.664], [2.046, 10.478, 9.686], [4.182, 10.244, 10.656], [8.188, 0.898, 6.891], [1.486, 5.811, 5.242], [2.533, 9.916, 11.127], [5.321, 7.119, 11.342], [5.612, 6.841, 7.239], [10.018, 4.666, 8.501], [6.118, 4.573, 11.789], [0.136, 2.945, 12.075], [2.063, 1.444, 7.862], [8.66, 8.991, 10.482], [3.98, 1.221, 5.913], [5.26, 0.381, 6.484], [0.76, 6.857, 7.557], [5.217, 0.581, 8.085], [10.128, 4.132, 5.995], [8.543, 2.496, 7.218], [6.962, 6.324, 8.037], [1.515, 7.2, 6.151], [6.756, 0.891, 6.079], [4.861, 9.972, 9.193], [1.419, 6.934, 10.912], [0.022, 3.911, 13.409], [6.365, 2.484, 17.453], [9.312, 0.175, 5.917], [2.839, 2.494, 15.082], [7.826, 6.616, 11.726], [4.491, 5.436, 13.631], [3.102, 7.544, 6.365], [10.28, 6.967, 10.647], [3.104, 9.512, 12.66], [1.693, 0.769, 11.958], [6.281, 9.459, 9.814], [9.802, 9.713, 13.486], [10.477, 1.374, 9.898], [1.451, 4.554, 13.933], [6.602, 5.63, 9.46], [4.463, 2.222, 15.046], [1.259, 4.335, 5.956], [4.125, 8.691, 8.5], [1.742, 5.801, 9.76], [7.865, 5.227, 7.172], [2.407, 1.551, 6.232], [9.462, 8.186, 12.83], [7.23, 9.37, 14.535], [0.943, 5.465, 8.378], [9.067, 4.085, 7.25], [7.73, 9.164, 9.175], [5.26, 2.981, 13.867], [0.387, 9.993, 7.781], [9.044, 7.676, 11.324], [9.932, 3.068, 14.627], [1.448, 0.438, 5.536], [9.739, 0.4, 12.38], [8.756, 9.92, 14.691], [7.754, 7.709, 8.47], [1.739, 6.626, 12.436], [8.077, 10.421, 8.236], [6.369, 5.988, 11.028], [5.748, 4.452, 13.378], [0.643, 8.482, 5.599], [5.111, 9.277, 6.16], [0.287, 9.986, 6.158], [4.492, 8.036, 7.043], [2.027, 2.975, 5.498], [0.948, 0.635, 8.782], [1.867, 4.512, 7.459], [2.053, 8.385, 10.67], [8.494, 9.654, 22.219], [0.759, 2.578, 20.073], [4.613, 9.647, 23.706], [0.9, 6.363, 19.552], [7.594, 9.879, 18.464], [6.454, 8.113, 18.173], [6.156, 9.715, 20.063], [4.023, 6.692, 15.01], [3.47, 9.538, 20.018], [0.184, 4.511, 19.828], [0.659, 0.892, 23.316], [10.15, 7.994, 19.419], [7.378, 0.905, 21.936], [7.301, 5.48, 17.54], [2.735, 9.768, 16.101], [5.91, 0.9, 23.33], [5.118, 7.964, 19.617], [3.251, 6.138, 22.225], [6.553, 9.58, 16.033], [1.804, 9.64, 23.744], [5.54, 6.597, 16.274], [4.613, 6.141, 23.707], [9.438, 4.36, 18.365], [1.805, 6.137, 23.744], [1.664, 1.116, 18.187], [7.058, 6.153, 23.758], [1.808, 2.638, 23.743], [5.807, 6.02, 19.675], [4.663, 4.397, 21.742], [0.661, 7.89, 23.321], [4.659, 0.895, 21.744], [0.66, 4.39, 23.32], [10.217, 0.864, 19.601], [4.579, 8.518, 14.59], [4.616, 2.649, 23.699], [3.484, 4.96, 16.451], [7.639, 4.583, 19.448], [2.292, 9.69, 18.064], [6.645, 9.93, 13.185], [4.776, 0.616, 19.615], [8.884, 8.253, 17.812], [1.898, 6.136, 17.613], [9.906, 0.904, 21.733], [8.461, 2.861, 20.162], [9.91, 7.899, 21.737], [4.663, 7.89, 21.747], [9.863, 9.654, 23.69], [5.91, 4.4, 23.332], [8.496, 6.153, 22.225], [0.841, 4.743, 16.517], [7.381, 7.902, 21.94], [7.059, 2.651, 23.752], [7.056, 9.651, 23.749], [8.777, 9.623, 20.099], [5.118, 5.399, 17.828], [6.353, 1.122, 18.352], [2.132, 0.89, 21.928], [9.864, 6.148, 23.698], [5.924, 3.618, 18.583], [8.494, 2.654, 22.221], [3.249, 9.641, 22.227], [0.781, 9.666, 19.661], [7.544, 7.243, 16.597], [1.111, 8.042, 17.801], [9.908, 4.402, 21.736], [2.137, 7.888, 21.935], [7.381, 4.407, 21.941], [2.133, 4.389, 21.93], [4.396, 9.999, 17.827], [9.866, 2.65, 23.693], [5.912, 7.897, 23.334], [3.249, 2.642, 22.222], [2.113, 4.075, 15.487], [0.65, 6.843, 14.133], [9.086, 6.31, 15.461], [3.724, 6.907, 18.407], [9.678, 5.323, 13.157], [9.076, 0.666, 18.066], [9.146, 4.187, 16.225], [2.146, 6.942, 15.608], [8.208, 6.18, 13.812], [0.708, 9.328, 14.137], [4.527, 0.638, 14.804], [4.632, 9.763, 15.971], [5.025, 2.546, 16.525], [2.192, 2.584, 19.03], [3.618, 2.264, 19.949], [8.771, 6.129, 20.138], [5.09, 8.936, 12.309], [2.339, 0.181, 14.225], [2.075, 4.313, 18.768], [7.316, 7.695, 14.473]]}, "structure_after_r2SCAN": {"cell_angstrom": [10.5, 10.5, 29.0], "elements": "Si O O O O Si O Si O O O O O O O O Si O O O O Si Si O Si Si Si Si O O O O O O O O O Si O O O Si Si O O O Si O Si Si Si Si O O Si O O O O O O O Si Si O O Si Si O Si O O Hf O O O Hf O O Hf O Hf Hf Hf O O O Hf Hf Hf O O O O O O O O O O O Hf O Hf Hf O O O Hf Hf O Hf O Hf O O O O O Hf Hf O O O O O Hf O O O O Hf Hf O Hf O O O O O O O Hf Hf Al Lu O O O O Lu O Al O O Al O Al O O Lu Lu O O", "tags": "11111001100110100000000001110111011111111100100110011011011010110000000121211111112121121212121212212222112111111121222221222111221221112222122211111111111111111111", "positions_angstrom": [[0.202, 1.273, 11.523], [7.151, 4.594, 14.086], [7.821, 2.28, 16.561], [2.065, 10.473, 9.668], [4.174, 10.198, 10.656], [8.188, 0.898, 6.891], [1.486, 5.811, 5.242], [2.52, 9.858, 11.103], [5.301, 6.879, 11.418], [5.612, 6.841, 7.239], [10.018, 4.666, 8.501], [6.227, 4.343, 11.686], [0.14, 2.828, 11.926], [2.063, 1.444, 7.862], [8.653, 8.924, 10.486], [3.98, 1.221, 5.913], [5.26, 0.381, 6.484], [0.76, 6.857, 7.557], [5.217, 0.581, 8.085], [10.128, 4.132, 5.995], [8.543, 2.496, 7.218], [6.962, 6.324, 8.037], [1.515, 7.2, 6.151], [6.756, 0.891, 6.079], [4.861, 9.972, 9.193], [1.41, 6.882, 10.879], [0.092, 3.734, 13.284], [6.494, 1.994, 17.316], [9.312, 0.175, 5.917], [2.994, 2.19, 14.886], [7.853, 6.469, 11.676], [4.526, 4.938, 13.575], [3.102, 7.544, 6.365], [10.274, 6.888, 10.585], [3.097, 9.394, 12.624], [1.652, 0.634, 11.958], [6.275, 9.427, 9.812], [9.8, 9.557, 13.475], [10.409, 1.247, 9.89], [1.538, 4.312, 13.803], [6.598, 5.588, 9.428], [4.616, 1.852, 14.88], [1.259, 4.335, 5.956], [4.125, 8.691, 8.5], [1.779, 5.762, 9.74], [7.865, 5.227, 7.172], [2.407, 1.551, 6.232], [9.495, 8.061, 12.776], [7.28, 9.028, 14.483], [0.943, 5.465, 8.378], [9.067, 4.085, 7.25], [7.735, 9.159, 9.178], [5.462, 2.556, 13.696], [0.387, 9.993, 7.781], [9.038, 7.576, 11.284], [10.009, 2.814, 14.452], [1.448, 0.438, 5.536], [9.721, 0.281, 12.405], [8.752, 9.69, 14.687], [7.754, 7.709, 8.47], [1.744, 6.532, 12.393], [8.077, 10.421, 8.236], [6.398, 5.819, 11.014], [5.858, 4.081, 13.259], [0.643, 8.482, 5.599], [5.111, 9.277, 6.16], [0.287, 9.986, 6.158], [4.492, 8.036, 7.043], [2.027, 2.975, 5.498], [0.948, 0.635, 8.782], [1.867, 4.512, 7.459], [1.999, 8.35, 10.63], [8.65, 9.106, 22.13], [0.889, 2.057, 20.008], [4.769, 9.099, 23.616], [1.022, 5.835, 19.468], [7.716, 9.384, 18.392], [6.567, 7.621, 18.09], [6.282, 9.215, 19.966], [4.108, 6.296, 14.882], [3.608, 9.003, 19.926], [0.295, 3.978, 19.725], [0.815, 0.345, 23.227], [10.262, 7.467, 19.323], [7.534, 0.357, 21.847], [7.413, 5.0, 17.386], [2.786, 9.376, 16.011], [6.066, 0.352, 23.24], [5.251, 7.432, 19.532], [3.407, 5.59, 22.136], [6.575, 9.164, 15.969], [1.96, 9.092, 23.654], [5.614, 6.186, 16.159], [4.769, 5.594, 23.618], [9.548, 3.847, 18.26], [1.961, 5.59, 23.654], [1.753, 0.59, 18.14], [7.214, 5.606, 23.668], [1.964, 2.091, 23.654], [5.951, 5.493, 19.544], [4.819, 3.85, 21.652], [0.817, 7.343, 23.231], [4.815, 0.347, 21.655], [0.816, 3.843, 23.23], [10.364, 0.338, 19.516], [4.638, 8.128, 14.465], [4.772, 2.102, 23.609], [3.588, 4.537, 16.343], [7.754, 4.063, 19.329], [2.386, 9.172, 17.98], [6.72, 9.595, 13.125], [4.899, 0.091, 19.511], [8.986, 7.769, 17.719], [2.022, 5.632, 17.544], [10.062, 0.357, 21.643], [8.592, 2.343, 20.064], [10.066, 7.351, 21.647], [4.819, 7.342, 21.658], [10.019, 9.106, 23.601], [6.066, 3.852, 23.242], [8.652, 5.606, 22.136], [0.952, 4.29, 16.41], [7.537, 7.354, 21.85], [7.215, 2.104, 23.662], [7.212, 9.104, 23.659], [8.911, 9.088, 20.018], [5.246, 4.912, 17.677], [6.432, 0.619, 18.194], [2.288, 0.342, 21.839], [10.02, 5.6, 23.609], [6.06, 3.119, 18.461], [8.65, 2.107, 22.131], [3.405, 9.093, 22.137], [0.908, 9.122, 19.58], [7.617, 6.802, 16.497], [1.204, 7.519, 17.716], [10.064, 3.854, 21.646], [2.292, 7.341, 21.846], [7.537, 3.859, 21.852], [2.288, 3.842, 21.841], [4.468, 9.5, 17.728], [10.022, 2.102, 23.603], [6.068, 7.35, 23.245], [3.405, 2.094, 22.132], [2.224, 3.748, 15.313], [0.692, 6.68, 14.128], [9.189, 5.936, 15.378], [3.851, 6.386, 18.338], [9.768, 5.146, 13.028], [9.2, 0.156, 18.001], [9.225, 3.803, 16.131], [2.256, 6.521, 15.54], [8.287, 5.871, 13.719], [0.697, 9.159, 14.147], [4.598, 0.256, 14.723], [4.671, 9.352, 15.868], [5.178, 2.185, 16.359], [2.308, 2.062, 18.952], [3.736, 1.731, 19.863], [8.905, 5.587, 20.045], [5.07, 8.768, 12.251], [2.346, -0.021, 14.226], [2.174, 3.776, 18.658], [7.443, 7.364, 14.405]]}, "run_times": ["melt and quench of 2 cells with the learned potential PET-MAD, 64 runs (164 atoms): 1,995 to 9,779 s each on 4 vCPUs (AMD EPYC, Intel Xeon).", "r²SCAN relaxation, 128 runs (164 atoms): 112 to 1,323 s each on 16 vCPUs (AMD EPYC, Intel Xeon).", "HSE06 single point, 4 runs (164 atoms): 465 to 847 s each on 16 vCPUs (AMD EPYC, Intel Xeon)."]}